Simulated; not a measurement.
{"formula": "Pt3Cu2Zn4", "space_group": "C2/m", "property": "electric field gradients and quadrupole couplings", "method": {"name": "r²SCAN", "program": "dft", "known_error": "These runs use's own PAW data, which differ from the ground state's."}, "notes": ["The gradients are for atoms at rest. Vzz is the tensor's principal value of largest size. A coupling is the size of eQVzz/h, for the isotope's tabulated quadrupole moment Q (Stone, IAEA, INDC(NDS)-0833, 2021). A site's number counts its element's sites in the structure's order.", "Spin–orbit coupling is left out, which can move the gradients at and beside Pt. In our tests it moved some heavy elements' by next to nothing, and Bi's in Bi₂Se₃ by over half."], "caution": "Some of these results are doubtful; see the notes after them.", "values": {"sites": {"Pt1": {"Vzz_1e21_V_per_m2": 6.91, "asymmetry": 0.25, "Vzz_axis": "at 47° to its shortest bond (to Zn)"}, "Pt2": {"Vzz_1e21_V_per_m2": -4.54, "asymmetry": 0.63, "Vzz_axis": "along its bonds to Pt and Zn"}, "Cu": {"Vzz_1e21_V_per_m2": 4.44, "asymmetry": 0.03, "isotope": "63Cu", "quadrupole_coupling_size_MHz": 23.6, "highest_NQR_line_MHz": 11.8}, "Zn1": {"Vzz_1e21_V_per_m2": 1.92, "asymmetry": 0.96, "isotope": "67Zn", "quadrupole_coupling_size_MHz": 5.67, "highest_NQR_line_MHz": 1.51}, "Zn2": {"Vzz_1e21_V_per_m2": -3.32, "asymmetry": 0.18, "isotope": "67Zn", "quadrupole_coupling_size_MHz": 9.79, "highest_NQR_line_MHz": 2.92}}}, "structure": {"cell": {"a": 8.304, "b": 3.844, "c": 8.018, "beta": 105.49}, "sites": [["Pt", "2a", 0, 0, 0], ["Pt", "4i", 0.3304, 0, 0.422], ["Cu", "4i", 0.3361, 0, 0.7814], ["Zn", "4i", 0.0081, 0, 0.3368], ["Zn", "4i", 0.334, 0, 0.1063]], "relaxed_in": "r²SCAN", "starting_structure": "a calculated one from the Alexandria database"}, "ground_state": {"method": "r²SCAN", "program": "dft", "energy_above_hull_meV_per_atom": 61, "magnetic_order": "none"}, "notes_on_the_results": {"notes": ["By Löwdin's projections in the DFT code, Pt1's d orbitals hold 9.37 electrons, and dxy + dx²−y² − (dxz + dyz)/2 − dz² is +0.01, with z along the axis of Vzz; Pt2's d orbitals hold 9.32 electrons, and dxy + dx²−y² − (dxz + dyz)/2 − dz² is +0.02, with z along the axis of Vzz. These counts move charge from anions to cations, so they compare only between sites with like neighbours, and to about 0.03 electron. A positive imbalance makes Vzz more positive, but uneven p orbitals, which aren't counted, often outweigh it.", "The gradient at Pt1 and Pt2 is what is left of large parts that cancel.", "At Cu, Zn1 and Zn2, a coarser mesh of k-points may change the gradient by up to a quarter, or by 0.04 × 10²¹ V/m² where it is small.", "We haven't compared a gradient at Pt1 and Pt2 with measurement, so the known error doesn't cover it.", "Where the asymmetry is near 1, Vzz's sign and axis say little."]}, "run_times": {"this_property": ["r²SCAN single point with electric field gradients (9 atoms, 3,456 k-points): 95 s on 16 vCPUs (Intel Xeon).", "r²SCAN single point with electric field gradients on a coarser k-mesh as a check (9 atoms, 1,600 k-points): 97 s on 4 vCPUs (Intel Xeon).", "r²SCAN single point (9 atoms, 768 k-points): 22 s on 16 vCPUs (AMD EPYC).", "Together these used 38 vCPU-minutes."]}}